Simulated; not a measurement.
{"formula": "Ba2ZnGa3", "space_group": "Cm", "property": "electric field gradients and quadrupole couplings", "method": {"name": "r²SCAN", "program": "dft", "known_error": "In our tests on 74 crystals, 83 quadrupole couplings of various elements lay typically 10% from the measured ones, and within 25% four times in five, though small ones can be far off."}, "notes": ["The gradients are for atoms at rest. Vzz is the tensor's principal value of largest size. A coupling is the size of eQVzz/h, for the isotope's tabulated quadrupole moment Q (Stone, IAEA, INDC(NDS)-0833, 2021). A site's number counts its element's sites in the structure's order."], "caution": "Some of these results are doubtful; see the notes after them.", "structure": {"cell": {"a": 11.366, "b": 4.863, "c": 7.763, "beta": 133.77}, "sites": [["Ba", "2a", 0, 0, 0], ["Ba", "2a", 0.5035, 0, 0.3792], ["Zn", "2a", 0.1711, 0, 0.7734], ["Ga", "2a", 0.3285, 0, 0.6071], ["Ga", "2a", 0.675, 0, 0.953], ["Ga", "2a", 0.8275, 0, 0.4203]], "relaxed_in": "r²SCAN", "starting_structure": "a guess, made by putting other elements into another crystal's structure, and relaxing or resizing it with learned potentials"}, "values": {"sites": {"Ba1": {"Vzz_1e21_V_per_m2": 9.44, "asymmetry": 0.63, "isotope": "137Ba", "quadrupole_coupling_size_MHz": 53.9, "highest_NQR_line_MHz": 28.6}, "Ba2": {"Vzz_1e21_V_per_m2": 9.61, "asymmetry": 0.54, "isotope": "137Ba", "quadrupole_coupling_size_MHz": 54.8, "highest_NQR_line_MHz": 28.7}, "Zn": {"Vzz_1e21_V_per_m2": 0.86, "asymmetry": 0.8, "isotope": "67Zn", "quadrupole_coupling_size_MHz": 2.55, "highest_NQR_line_MHz": 0.698}, "Ga1": {"Vzz_1e21_V_per_m2": -1.45, "asymmetry": 0.47, "Vzz_axis": "at 66° to its shortest bond (to Ga)", "isotope": "69Ga", "quadrupole_coupling_size_MHz": 5.99, "highest_NQR_line_MHz": 3.11}, "Ga2": {"Vzz_1e21_V_per_m2": 2.64, "asymmetry": 0.02, "Vzz_axis": "at 33° to its shortest bond (to Ga)", "isotope": "69Ga", "quadrupole_coupling_size_MHz": 10.9, "highest_NQR_line_MHz": 5.46}, "Ga3": {"Vzz_1e21_V_per_m2": -1.76, "asymmetry": 0.24, "Vzz_axis": "at 85° to its shortest bond (to Ga)", "isotope": "69Ga", "quadrupole_coupling_size_MHz": 7.3, "highest_NQR_line_MHz": 3.68}}}, "ground_state": {"method": "r²SCAN", "program": "dft", "energy_above_hull_meV_per_atom": 41, "magnetic_order": "none"}, "notes_on_the_results": {"notes": ["By Löwdin's projections, Ga1's p orbital along the axis of Vzz holds 0.75 electrons, and the two across it 0.73 each on average; Ga2's p orbital along the axis of Vzz holds 0.67 electrons, and the two across it 0.85 each on average; Ga3's p orbital along the axis of Vzz holds 0.83 electrons, and the two across it 0.69 each on average. These counts move charge from anions to cations, so they compare only between sites with like neighbours, and to about 0.03 electron. In our tests an imbalance of under 0.2 electron followed the gradient poorly.", "At Ba1, Ba2 and Zn, a coarser mesh of k-points may change the gradient by up to a quarter, or by 0.04 × 10²¹ V/m² where it is small."]}, "run_times": {"this_property": ["r²SCAN single point with electric field gradients, 2 runs (6 atoms): 23 s (1,215 k-points) and 41 s (2,592 k-points) on 16 vCPUs (AMD EPYC).", "r²SCAN single point (6 atoms, 576 k-points): 50 s on 4 vCPUs (AMD EPYC).", "Together these used 20 vCPU-minutes."]}}